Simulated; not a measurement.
{"formula": "Na2SrGeS4", "space_group": "R3c", "property": "the gap and the moments in a hybrid functional", "method": {"name": "a hybrid functional, starting from the crystal as relaxed in r²SCAN", "program": "dft", "settings": {"hybrid": "r2SCAN0"}, "run_in": "r²SCAN0", "as_run": ["The DFT code calculated the crystal as relaxed in r²SCAN, with no atom moved, in r²SCAN0, which has 25% exact exchange at every range, with the rest of exchange and correlation from r²SCAN."], "in_general": "Bands and any moments are made self-consistent in the hybrid from the ground state's magnetic order, with atoms held and without spin–orbit coupling. The less a crystal screens, the more exact exchange it needs. In our tests against 125 nonmagnetic solids' measured gaps, HSE06 was mostly nearer where PBE0 gave under 5 eV, which averaged 0.5 too wide. PBE0 was nearer above. Beyond 6.5 eV both fell short. The DFT code gives the levels and the moments, and our own scripts find the band edges among them."}, "notes": ["The DFT code calculated the crystal as relaxed in r²SCAN, with no atom moved, in r²SCAN0, which has 25% exact exchange at every range, with the rest of exchange and correlation from r²SCAN."], "structure": {"cell": {"a": 23.673, "c": 6.948}, "sites": [["Na", "18b", 0.0064, 0.4648, 0], ["Na", "18b", 0.0673, 0.358, 0.8134], ["Sr", "18b", 0.145, 0.0103, 0.2739], ["Ge", "18b", -0.0003, 0.191, 0.7778], ["S", "18b", 0.002, 0.2532, 0.5322], ["S", "18b", 0.0082, 0.1064, 0.6821], ["S", "18b", 0.0741, 0.2534, 0.9915], ["S", "18b", 0.1852, 0.4258, 0.6112]], "relaxed_in": "r²SCAN", "starting_structure": "a measured one from the Crystallography Open Database"}, "values": {"band_gap_by_r²SCAN0_in_eV": 4.8}, "notes_on_the_results": {"notes": ["Band gap (r²SCAN0): 4.80 eV, direct, at Γ. r²SCAN's own gap is 3.18 eV, and direct."]}, "run_times": {"this_calculation": ["r²SCAN0 single point with band energies (48 atoms, 5 k-points, bands at 5 k-points): 83 s on 32 vCPUs (AMD EPYC)."]}}